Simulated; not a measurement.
{"material": "Hf on c-BN(001)", "family": "contacts to nitride semiconductors", "design": {"semiconductor": "c-BN", "face": "(001)", "contact": "Hf"}, "name": "Hf on c-BN(001)", "semiconductor": "c-BN", "semiconductor_face": "(001)", "contact": "Hf", "contact_structure": "hcp", "contact_space_group": "P6_3/mmc", "spin": "none, so any magnetic order is left out", "terminating_element": null, "segregated_element": null, "method": "Periodic cells of alternating semiconductor and contact, each with two interfaces and its own orientation of the contact, which takes the strain. The learned potential PET-MAD chose each cell's endings and arrangement. Our DFT code then relaxed all but the semiconductor's middle in r²SCAN (PAW, 480 eV). A barrier joins r²SCAN's Fermi level to the bulk's HSE06 band edges through the electrostatic potential in that middle, with spin–orbit coupling in the valence edge. It and the interface energy are means of the cell's two interfaces. The interface energy is against the bulk semiconductor and the strained contact, whose strain energy is the learned potential's, at the chemical potentials given, which are in the middle of any range that is left free, and against the pure element for any added atoms. That with no reservoir has each cell at the potentials that favour it least, of those that the two crystals allow. A relaxation has settled once its forces are under 0.12 eV/Å and the next step promises under 0.03 eV, or once they are under 0.35 eV/Å and two steps have gained under 0.03 eV.", "check_against_measurements": {"summary": "This method failed its comparison with measurements on such contacts. Against published electron barriers of 13 contacts on GaN and AlN, it was 1.16 eV off (root mean square), though studies of n-type and p-type layers differ by more than that among themselves. Within one study, the difference between two contacts was 1.00 eV off, which is worse than the 0.42 eV of predicting none. AlGaN₂, BN, most compounds and interface energies are unchecked. That comparison came before the search was made to favour stoichiometric faces, and a rerun of most of its cases was still worse than predicting none. The calculated gaps of GaN and AlN are 3.15 and 5.61 eV, against a measured 3.43 (Liu et al., MRS Proceedings) and 6.02 (Physical Review B 82, 075208, 2010). So these values are this method's, and aren't known to be a real contact's.", "properties": {}}, "notes": ["every interface is clean and at 0 K; the search lets the outer 3 to 4 Å of each crystal mix, which for a reactive metal can take up most or all of the contact, as that may be only 11 Å thick", "the search is short and can miss the lowest arrangement, and the barriers have no image lowering or band bending", "the k-mesh is shifted to leave out the zone's centre, so states at a band's very edge aren't sampled; a negative barrier means that the Fermi level lies in the band, and its size is rough", "VASP supplied the band edges' small steps from the k-mesh to the true extrema, and the spin–orbit shift", "in choosing the cells, any more or less N than a stoichiometric face has was priced at whichever end of the semiconductor's range of chemical potentials favours it least"], "caution": "Some of these results are doubtful; see the notes after them.", "electron_barrier_eV": 2.96, "hole_barrier_eV": 2.82, "hse06_band_gap_eV": 5.78, "interface_energy_J_per_m2": 1.26, "interface_energy_with_no_reservoir_J_per_m2": 2.07, "values_are": "means over the cells", "cells_without_a_result": 0, "barrier_standard_error_eV": 0.27, "barrier_standard_error_is": "from the 0.27 eV by which such a contact's cells usually scatter", "chemical_potentials_against_the_elements_eV": {"B": -1.32, "N": -1.32, "Hf": 0.0}, "cells": [{"contact_face": "(10-10)", "contact_strains_percent": [6.5, 1.3], "area_angstrom2": 52.2, "formula": "B73Hf30N77", "electron_barrier_eV": 2.96, "hole_barrier_eV": 2.82, "interface_energy_J_per_m2": 1.26, "k_mesh": [6, 4, 1], "largest_force_eV_per_angstrom": 0.32, "relaxation_settled": true, "thickest_mixed_layer_angstrom": 1.8, "contact_atoms": 30, "contact_atoms_over_3.6_angstrom_from_the_semiconductors": 15, "structure_from_the_learned_potential": {"lattice_angstrom": [[5.11, 0.0, 0.0], [0.0, 10.22, 0.0], [1.121, -4.853, 30.027]], "species": ["Hf", "Hf", "Hf", "N", "Hf", "Hf", "Hf", "Hf", "Hf", "Hf", "N", "N", "N", "N", "N", "N", "B", "B", "B", "B", "B", "B", "B", "B", "N", "N", "N", "N", "N", "N", "N", "N", "B", "B", "B", "B", "B", "B", "B", "B", "N", "N", "N", "N", "N", "N", "N", "N", "B", "B", "B", "B", "B", "B", "B", "B", "N", "N", "N", "N", "N", "N", "N", "N", "B", "B", "B", "B", "B", "B", "B", "B", "N", "N", "N", "N", "N", "N", "N", "N", "B", "B", "B", "B", "B", "B", "B", "B", "N", "N", "N", "N", "N", "N", "N", "N", "B", "B", "B", "B", "B", "B", "B", "B", "N", "N", "N", "N", "N", "N", "N", "N", "B", "B", "B", "B", "B", "B", "B", "B", "N", "N", "N", "N", "N", "N", "N", "N", "B", "B", "B", "B", "B", "B", "B", "B", "N", "N", "N", "N", "N", "N", "N", "N", "B", "B", "B", "B", "B", "B", "B", "B", "N", "N", "N", "N", "B", "N", "N", "Hf", "Hf", "Hf", "Hf", "Hf", "Hf", "Hf", "Hf", "Hf", "Hf", "Hf", "Hf", "Hf", "Hf", "Hf", "Hf", "Hf", "Hf", "Hf", "Hf", "Hf"], "cartesian_positions_angstrom": [[0.246, 0.044, -12.008], [0.259, 3.62, -11.844], [0.264, 6.983, -11.882], [1.527, 8.655, -10.968], [2.687, 0.043, -10.019], [2.704, 7.022, -9.878], [2.813, 3.489, -9.84], [0.082, 8.756, -9.346], [0.25, 1.742, -9.333], [0.32, 5.458, -9.177], [2.483, 5.15, -8.731], [3.909, 0.04, -8.228], [1.295, 0.065, -8.226], [3.891, 7.452, -8.123], [3.885, 2.747, -8.13], [1.267, 7.47, -8.126], [2.583, 0.011, -7.336], [0.018, 0.029, -7.291], [2.563, 7.593, -7.27], [2.161, 5.128, -7.246], [2.673, 2.595, -7.233], [0.007, 7.564, -7.208], [4.955, 2.631, -7.118], [0.355, 5.104, -6.918], [2.575, 8.934, -6.396], [2.566, 1.293, -6.384], [2.505, 3.843, -6.356], [0.024, 8.935, -6.351], [0.009, 1.306, -6.333], [2.529, 6.367, -6.31], [5.098, 3.844, -6.235], [5.098, 6.364, -6.215], [1.297, 8.94, -5.455], [3.841, 8.936, -5.462], [1.295, 1.286, -5.444], [3.825, 1.276, -5.431], [3.807, 6.356, -5.393], [3.8, 3.855, -5.391], [1.293, 3.814, -5.366], [1.295, 6.4, -5.352], [1.287, 0.002, -4.541], [3.834, 10.216, -4.536], [3.822, 2.55, -4.517], [3.824, 7.665, -4.525], [1.285, 2.543, -4.507], [1.289, 7.679, -4.507], [1.286, 5.104, -4.486], [3.817, 5.099, -4.488], [2.559, 7.68, -3.606], [2.557, 0.0, -3.616], [2.554, 2.541, -3.6], [2.554, 5.111, -3.59], [5.11, 7.677, -3.615], [5.114, -0.001, -3.616], [5.113, 2.545, -3.605], [5.11, 5.111, -3.6], [2.555, 8.942, -2.71], [2.555, 1.278, -2.71], [2.555, 3.832, -2.71], [2.555, 6.387, -2.71], [5.11, 8.942, -2.71], [5.11, 1.278, -2.71], [5.11, 3.832, -2.71], [5.11, 6.387, -2.71], [3.832, 6.387, -1.807], [3.832, 8.942, -1.807], [3.832, 1.278, -1.807], [3.832, 3.832, -1.807], [1.278, 6.387, -1.807], [1.278, 8.942, -1.807], [1.278, 1.278, -1.807], [1.278, 3.832, -1.807], [3.832, 7.665, -0.903], [3.832, 10.22, -0.903], [3.832, 2.555, -0.903], [3.832, 5.11, -0.903], [1.278, 7.665, -0.903], [1.278, 10.22, -0.903], [1.278, 2.555, -0.903], [1.278, 5.11, -0.903], [0.0, 5.11, 0.0], [0.0, 7.665, 0.0], [0.0, 0.0, 0.0], [0.0, 2.555, 0.0], [2.555, 5.11, 0.0], [2.555, 7.665, 0.0], [2.555, 0.0, 0.0], [2.555, 2.555, 0.0], [0.0, 6.387, 0.903], [0.0, 8.942, 0.903], [0.0, 1.278, 0.903], [0.0, 3.832, 0.903], [2.555, 6.387, 0.903], [2.555, 8.942, 0.903], [2.555, 1.278, 0.903], [2.555, 3.832, 0.903], [1.278, 3.832, 1.807], [1.278, 6.387, 1.807], [1.278, 8.942, 1.807], [1.278, 1.278, 1.807], [3.832, 3.832, 1.807], [3.832, 6.387, 1.807], [3.832, 8.942, 1.807], [3.832, 1.278, 1.807], [1.278, 5.11, 2.71], [1.278, 7.665, 2.71], [1.278, 10.22, 2.71], [1.278, 2.555, 2.71], [3.832, 5.11, 2.71], [3.832, 7.665, 2.71], [3.832, 10.22, 2.71], [3.832, 2.555, 2.71], [2.555, 2.556, 3.59], [2.553, 5.111, 3.595], [2.559, 7.66, 3.605], [2.559, -0.0, 3.602], [-0.003, 2.552, 3.592], [-0.005, 5.114, 3.594], [0.006, 7.662, 3.607], [0.003, 0.003, 3.606], [5.087, 3.839, 4.478], [2.544, 3.831, 4.489], [2.553, 6.384, 4.516], [5.106, 1.271, 4.512], [2.57, 8.941, 4.512], [2.557, 1.279, 4.508], [-0.005, 6.388, 4.527], [0.009, 8.94, 4.523], [1.241, 3.84, 5.34], [3.824, 3.821, 5.381], [1.276, 1.296, 5.387], [1.302, 8.93, 5.399], [3.821, 6.367, 5.423], [3.834, 1.294, 5.408], [1.283, 6.377, 5.421], [3.848, 8.934, 5.417], [1.221, 2.607, 6.231], [1.277, 5.092, 6.31], [3.813, 2.553, 6.315], [3.812, 5.092, 6.326], [1.327, 10.198, 6.325], [3.838, 7.663, 6.349], [1.307, 7.67, 6.351], [3.872, 0.006, 6.356], [2.523, 4.648, 7.055], [2.599, 0.079, 7.105], [2.571, 7.574, 7.154], [2.464, 2.845, 7.172], [5.091, 2.62, 7.215], [0.019, 5.091, 7.277], [0.086, 10.198, 7.307], [0.032, 7.666, 7.329], [0.269, 1.333, 8.094], [0.016, 6.364, 8.102], [5.058, 3.827, 8.174], [0.012, 8.957, 8.227], [1.761, 1.669, 8.403], [2.591, 0.363, 8.515], [2.589, 7.356, 8.538], [3.615, 5.539, 9.305], [3.718, 2.092, 9.5], [3.498, 8.92, 9.67], [1.258, 3.79, 9.906], [0.985, 7.18, 9.919], [0.979, 0.268, 10.073], [3.965, 3.854, 12.01], [3.99, 7.068, 12.052], [3.958, 0.458, 12.124], [1.436, 8.842, 12.624], [1.386, 2.095, 12.667], [1.42, 5.5, 12.667], [3.93, 8.874, 14.658], [3.925, 2.122, 14.65], [3.934, 5.515, 14.693], [1.375, 0.395, 15.399], [1.39, 3.762, 15.366], [1.378, 7.246, 15.44], [3.953, 0.364, 17.359], [4.003, 3.752, 17.335], [3.949, 7.251, 17.415]]}, "structure_relaxed_in_r2scan": {"lattice_angstrom": [[5.11, 0.0, 0.0], [0.0, 10.22, 0.0], [0.941, -4.872, 29.93]], "species": ["Hf", "Hf", "Hf", "N", "Hf", "Hf", "Hf", "Hf", "Hf", "Hf", "N", "N", "N", "N", "N", "N", "B", "B", "B", "B", "B", "B", "B", "B", "N", "N", "N", "N", "N", "N", "N", "N", "B", "B", "B", "B", "B", "B", "B", "B", "N", "N", "N", "N", "N", "N", "N", "N", "B", "B", "B", "B", "B", "B", "B", "B", "N", "N", "N", "N", "N", "N", "N", "N", "B", "B", "B", "B", "B", "B", "B", "B", "N", "N", "N", "N", "N", "N", "N", "N", "B", "B", "B", "B", "B", "B", "B", "B", "N", "N", "N", "N", "N", "N", "N", "N", "B", "B", "B", "B", "B", "B", "B", "B", "N", "N", "N", "N", "N", "N", "N", "N", "B", "B", "B", "B", "B", "B", "B", "B", "N", "N", "N", "N", "N", "N", "N", "N", "B", "B", "B", "B", "B", "B", "B", "B", "N", "N", "N", "N", "N", "N", "N", "N", "B", "B", "B", "B", "B", "B", "B", "B", "N", "N", "N", "N", "B", "N", "N", "Hf", "Hf", "Hf", "Hf", "Hf", "Hf", "Hf", "Hf", "Hf", "Hf", "Hf", "Hf", "Hf", "Hf", "Hf", "Hf", "Hf", "Hf", "Hf", "Hf", "Hf"], "cartesian_positions_angstrom": [[0.361, 0.084, -12.04], [0.364, 3.665, -11.868], [0.352, 6.987, -11.918], [1.576, 8.656, -10.932], [2.681, 0.136, -9.988], [2.76, 6.968, -9.908], [2.846, 3.51, -9.852], [0.123, 8.78, -9.364], [0.247, 1.752, -9.346], [0.384, 5.513, -9.127], [2.543, 5.16, -8.681], [3.924, 0.033, -8.23], [1.313, 0.075, -8.202], [3.904, 7.472, -8.149], [3.869, 2.728, -8.126], [1.284, 7.475, -8.136], [2.6, 0.008, -7.329], [0.03, 0.029, -7.276], [2.579, 7.588, -7.282], [2.22, 5.128, -7.233], [2.657, 2.592, -7.224], [0.024, 7.562, -7.222], [5.022, 2.633, -7.147], [0.296, 5.096, -6.929], [2.582, 8.927, -6.398], [2.571, 1.295, -6.385], [2.506, 3.839, -6.341], [0.025, 8.929, -6.354], [0.004, 1.302, -6.333], [2.537, 6.371, -6.302], [5.092, 3.837, -6.236], [5.097, 6.367, -6.225], [1.3, 8.95, -5.47], [3.843, 8.936, -5.467], [1.291, 1.279, -5.456], [3.831, 1.281, -5.437], [3.809, 6.366, -5.394], [3.798, 3.853, -5.389], [1.285, 3.806, -5.366], [1.295, 6.412, -5.36], [1.289, 0.005, -4.541], [3.836, 10.221, -4.54], [3.816, 2.554, -4.512], [3.828, 7.668, -4.521], [1.278, 2.534, -4.508], [1.285, 7.692, -4.511], [1.284, 5.105, -4.489], [3.816, 5.105, -4.485], [2.558, 7.676, -3.612], [2.56, -0.002, -3.626], [2.548, 2.547, -3.603], [2.55, 5.11, -3.59], [5.109, 7.673, -3.615], [5.114, -0.002, -3.628], [5.106, 2.55, -3.607], [5.109, 5.109, -3.597], [2.555, 8.942, -2.71], [2.555, 1.278, -2.71], [2.555, 3.832, -2.71], [2.555, 6.387, -2.71], [5.11, 8.942, -2.71], [5.11, 1.278, -2.71], [5.11, 3.832, -2.71], [5.11, 6.387, -2.71], [3.832, 6.387, -1.807], [3.832, 8.942, -1.807], [3.832, 1.278, -1.807], [3.832, 3.832, -1.807], [1.278, 6.387, -1.807], [1.278, 8.942, -1.807], [1.278, 1.278, -1.807], [1.278, 3.832, -1.807], [3.832, 7.665, -0.903], [3.832, 10.22, -0.903], [3.832, 2.555, -0.903], [3.832, 5.11, -0.903], [1.278, 7.665, -0.903], [1.278, 10.22, -0.903], [1.278, 2.555, -0.903], [1.278, 5.11, -0.903], [0.0, 5.11, 0.0], [0.0, 7.665, 0.0], [0.0, 0.0, 0.0], [0.0, 2.555, 0.0], [2.555, 5.11, 0.0], [2.555, 7.665, 0.0], [2.555, 0.0, 0.0], [2.555, 2.555, 0.0], [0.0, 6.387, 0.903], [0.0, 8.942, 0.903], [0.0, 1.278, 0.903], [0.0, 3.832, 0.903], [2.555, 6.387, 0.903], [2.555, 8.942, 0.903], [2.555, 1.278, 0.903], [2.555, 3.832, 0.903], [1.278, 3.832, 1.807], [1.278, 6.387, 1.807], [1.278, 8.942, 1.807], [1.278, 1.278, 1.807], [3.832, 3.832, 1.807], [3.832, 6.387, 1.807], [3.832, 8.942, 1.807], [3.832, 1.278, 1.807], [1.278, 5.11, 2.71], [1.278, 7.665, 2.71], [1.278, 10.22, 2.71], [1.278, 2.555, 2.71], [3.832, 5.11, 2.71], [3.832, 7.665, 2.71], [3.832, 10.22, 2.71], [3.832, 2.555, 2.71], [2.556, 2.558, 3.604], [2.557, 5.111, 3.607], [2.559, 7.654, 3.617], [2.559, -0.003, 3.611], [-0.005, 2.557, 3.599], [-0.006, 5.12, 3.604], [0.002, 7.655, 3.624], [0.0, -0.006, 3.61], [5.093, 3.845, 4.476], [2.552, 3.839, 4.491], [2.566, 6.378, 4.535], [5.113, 1.271, 4.504], [2.574, 8.937, 4.518], [2.56, 1.277, 4.51], [0.002, 6.38, 4.544], [0.014, 8.938, 4.53], [1.246, 3.844, 5.362], [3.831, 3.824, 5.408], [1.276, 1.298, 5.392], [1.307, 8.929, 5.417], [3.831, 6.357, 5.46], [3.841, 1.295, 5.409], [1.291, 6.363, 5.448], [3.851, 8.937, 5.429], [1.232, 2.599, 6.231], [1.272, 5.07, 6.326], [3.826, 2.546, 6.314], [3.822, 5.07, 6.356], [1.324, 10.205, 6.319], [3.842, 7.671, 6.346], [1.307, 7.671, 6.351], [3.869, 0.018, 6.348], [2.487, 4.632, 7.194], [2.6, 0.104, 7.113], [2.576, 7.593, 7.157], [2.476, 2.836, 7.143], [5.11, 2.614, 7.196], [0.036, 5.088, 7.26], [0.074, 10.2, 7.299], [0.027, 7.675, 7.334], [0.262, 1.324, 8.071], [0.052, 6.374, 8.097], [5.058, 3.808, 8.184], [-0.004, 8.972, 8.227], [1.766, 1.649, 8.343], [2.569, 0.31, 8.533], [2.606, 7.421, 8.54], [3.621, 5.567, 9.189], [3.727, 2.109, 9.381], [3.522, 8.923, 9.737], [1.357, 3.799, 9.84], [0.99, 7.149, 9.902], [0.962, 0.283, 10.036], [3.825, 3.821, 11.96], [3.853, 6.977, 12.026], [3.88, 0.583, 12.085], [1.29, 8.832, 12.502], [1.291, 2.132, 12.616], [1.286, 5.451, 12.652], [3.792, 8.89, 14.561], [3.828, 2.135, 14.602], [3.817, 5.506, 14.65], [1.269, 0.376, 15.29], [1.244, 3.767, 15.317], [1.253, 7.26, 15.343], [3.871, 0.363, 17.235], [3.921, 3.77, 17.321], [3.867, 7.275, 17.343]]}}], "notes_on_the_results": {"notes": ["in cell 1 one or more of the contact's atoms have at least four N neighbours, as in their nitride, which the mixed layer's thickness can miss; the barrier is that of this reacted interface", "in its cell the two crystals have mixed, so the interface isn't abrupt: the barrier there is that of the mixed layer found, and not of the contact's own crystal and face, and the interface energy includes the heat of that reaction, as far as this thin cell and short search let it go", "the search could add or remove atoms at the chemical potentials given, as if from a reservoir, and the interface energy includes what that gained; had the two crystals been their only source, with pure elements left over, the same cells would give 2.07 J/m², or less if those elements reacted in turn"]}, "run_times": ["structure search with the learned potential PET-MAD, 2 runs (171 to 180 atoms): 633 to 651 s each on 16 vCPUs (Intel Xeon).", "r²SCAN relaxation in our DFT code (180 atoms): 584 s on 16 vCPUs (AMD EPYC).", "r²SCAN single point in our DFT code (180 atoms): 1,176 s on 16 vCPUs (AMD EPYC)."]}